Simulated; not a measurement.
{"formula": "Zr4RhGe", "space_group": "I422", "property": "optical response and colour of a metal", "method": {"name": "r²SCAN", "program": "dft", "known_error": "In our tests on 21 metals, its reflectance near 633 nm missed the measured one by 4 percentage points in the median, but by 19 to 28 in copper, TiN and AuAl₂, and in an earlier test by 38 in VN."}, "notes": ["The spectrum is that of independent particles, without local fields or spin–orbit coupling. The free electrons' damping isn't calculated, but taken as 0.1 eV. The transitions between bands are smeared by 0.1 eV, and their lifetimes, which would smooth peaks and dips, are left out.", "A reflectance is a flat surface's at normal incidence, and the colour is that of its mirror reflection in daylight. They and ε are means over polarisations. The film is free-standing and has that mean ε, and the sunlight is AM1.5G. The sphere is far smaller than the wavelength, and a value for a range is a mean over photon energy.", "The lowest plasmon is taken as the first energy at which ε₁ rises through zero with an ε₂ under 2, or under 5 if that zero is sharp. The strongest peak of energy loss can lie far higher. Over 8 eV ε₁ often grazes zero, so the plasmon can be many eV wide, and another zero could have counted. Its energy hasn't been tested against measurement."], "structure": {"cell": {"a": 6.6, "c": 5.459}, "sites": [["Zr", "8j", 0.3403, 0.8403, 0.25], ["Rh", "2a", 0, 0, 0], ["Ge", "2b", 0, 0, 0.5]], "relaxed_in": "r²SCAN", "starting_structure": "a calculated one from the Alexandria database"}, "values": {"unscreened_plasma_energy_of_free_electrons_eV": 2.84, "least_unscreened_plasma_energy_over_polarisations_eV": 1.92, "polarisation_of_plasmon_and_onset": "along c", "lowest_plasmon_eV": 17.17, "interband_onset_eV": null, "reflectance_percent": {"450 nm": 52, "550 nm": 55, "633 nm": 63, "650 nm": 63}, "permittivity_at_633_nm": {"ε1": -8.4, "ε2": 21}, "interband_ε2": {"0.5 eV": 109, "0.75 eV": 63, "1 eV": 48, "1.25 eV": 38, "1.5 eV": 36, "2 eV": 20, "3 eV": 14, "5 eV": 9.9}, "plasmonic_quality_−ε1/ε2_at_633_nm": 0.4, "colour_CIELAB": {"L*": 80, "a*": 5, "b*": 5, "C*": 7}, "sunlight_absorbed_by_an_opaque_piece_percent": 37, "daylight_through_a_10_nm_film_percent": 26, "width_of_hyperbolic_range_eV": 0.0, "absorption_of_a_small_sphere_in_water_um2_per_um3": {"400 to 700 nm": 16, "700 to 1350 nm": 3.9}, "mean_interband_ε2_from_800_to_2500_nm": 54}, "ground_state": {"method": "r²SCAN", "program": "dft", "energy_above_hull_meV_per_atom": 36, "magnetic_order": "none"}, "notes_on_the_results": {"notes": ["The free electrons' plasma energy is 2.84 eV (1.9 across c and 4.1 along c). The plasmon is given for light polarised along c, where the crystal conducts best. That polarisation's ε₁ first rises through zero at 4.61 eV, but with an ε₂ of 9.4 that is too damped to count as a plasmon. The lowest zero that is sharp, or has little loss, is the plasmon at 17.17 eV.", "For light polarised along c, the ε₂ of the transitions between bands is already over 1 at 0.3 eV, the lowest energy that is looked at, so no onset is given. A clear window, in which it stays under 1 just above the plasmon, is looked for only where the plasmon lies under 5 eV.", "At 633 nm, depending on the polarisation, it reflects 60% across c and 68% along c, a contrast of 8 points.", "The absorption of a small sphere of it in water has no strong, clear peak between 0.5 and 5 eV, but rises to 52 μm² per μm³ by 5 eV. The sphere's plasmon needs ε₁ near −3.5 and a small ε₂.", "From 4.61 eV to 4.93 eV, ε₁ is negative for one polarisation and positive for another, and that is the widest of several such stretches. But to count as hyperbolic it has to be larger in size than ε₂ in both, and no such range is 0.05 eV wide. Within that stretch it comes nearest at 4.80 eV, where ε is −0.98 + 9.3i across c and 0.88 + 10i along c."]}, "run_times": {"this_property": ["r²SCAN single point with independent-particle optics (6 atoms, 8×8×8 k-mesh, 101 bands, k·p interpolation between the k-points): 29 s on 4 vCPUs (AMD EPYC)."]}}